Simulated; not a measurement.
{"formula": "GaCrMoO6", "space_group": "P4_2nm", "property": "magnetic ordering temperature, exchange couplings and magnons", "method": {"name": "r²SCAN+U (U = 1 eV on Cr and 2.7 eV on Mo) fit to collinear orders' energies, with a classical Monte Carlo", "program": "The DFT code and UppASD 6.0.2", "known_error": "On oxides and fluorides with a U it was mostly too low, and came within a quarter of the measured ordering temperature for 7 of 9 in our first test but only 1 of 11 in a second, where it gave 0.1 to 2 times the measured one, and it was far too high for a ferromagnetic iodide."}, "notes": ["The couplings are from the energies of collinear orders, with the relaxed crystal held. 14 runs were made, in cells of up to 36 atoms. The k-meshes have 24 to 75 points.", "The magnons are from linear spin-wave theory without anisotropy.", "The Curie–Weiss temperature is much rougher than an ordering temperature, and can have the wrong sign where couplings compete.", "A coupling's neighbours are the number of such pairs that an atom of its first site has, on average.", "With the same couplings, quantum spins S would have mean-field and Curie–Weiss temperatures (S + 1)/S times as large as these classical ones.", "With a U the couplings and magnons may still be too strong. Classical spins order too low, which can hide that in the temperature.", "The remaining notes are on the crystal's structure and ground state.", "In our tests on oxides, the gap in r²SCAN with a U missed measured ones by 0.5 eV on average, and was about as often too wide as too narrow.", "r²SCAN+U can choose the wrong magnetic order, or give one to a crystal that really has none."], "values": {"neel_temperature_K": 17, "mean_field_temperature_K": 21, "curie_weiss_temperature_K": -13, "model_keeps_the_order": true, "magnon_bandwidth_meV": 4.1, "fastest_magnon_speed_km_per_s": 1.5, "mean_spins_with_what_they_induce_μB": {"Cr": 3.0}, "chief_couplings": [{"pair": "Cr–Cr", "distance_Å": 4.58, "neighbours": 4, "spins": "opposed", "J_meV": -0.47}, {"pair": "Cr–Cr", "distance_Å": 5.49, "neighbours": 4, "spins": "opposed", "J_meV": -0.63}, {"pair": "Cr–Cr", "distance_Å": 5.49, "neighbours": 4, "spins": "parallel", "J_meV": 0.03}, {"pair": "Cr–Cr", "distance_Å": 6.48, "neighbours": 2, "spins": "parallel", "J_meV": 0.43}]}, "structure": {"cell": {"a": 4.579, "c": 8.869}, "sites": [["Ga", "2a", 0, 0, 0], ["Cr", "2a", 0, 0, 0.3293], ["Mo", "2a", 0, 0, 0.6635], ["O", "4c", 0.1948, 0.1948, 0.8256], ["O", "4c", 0.1956, 0.1956, 0.5043], ["O", "4c", 0.2001, 0.2001, 0.1641]], "relaxed_in": "r²SCAN+U (U = 1 eV on Cr and 2.7 eV on Mo)", "starting_structure": "a calculated one from the Alexandria database"}, "ground_state": {"method": "r²SCAN+U", "program": "dft", "energy_above_hull_meV_per_atom": 45, "magnetic_order": "antiferromagnetic"}, "notes_on_the_results": {"notes": ["They are fitted to E = −Σ J e·e over pairs of unit vectors, so a positive J favours parallel spins. There are 5 couplings, out to 8.9 Å, which take in those of longer bonds. Of the couplings, 1 is too small to tell from none, and taken as none. The fit has no separate term for 3 bonds within that reach, the shortest at 6.48 Å, so their couplings are either missing or taken in by others. The fit misses the energies by 0.02 meV per spin, where those energies span 4.4 meV per spin.", "All of one atom's couplings add up to: Cr +5.36 meV. In such a sum each counts as positive where it favours this order. In the model, parallel spins lie 4.4 meV per spin above this order, with the structure held.", "In the model this order is stable against every small turn, so no spiral, canting or other order lies lower."]}, "run_times": {"this_property": ["r²SCAN+U single point, 9 runs (spin-polarised): from 17 s (18 atoms, 75 k-points) to 44 s (36 atoms, 32 k-points) on 4 vCPUs (AMD EPYC), summing to 5.3 min.", "r²SCAN+U single point, 5 runs (36 atoms, spin-polarised): from 14 s (24 k-points) to 23 s (32 k-points) on 16 vCPUs (AMD EPYC), summing to 91 s.", "UppASD, classical Heisenberg Monte Carlo temperature scan with the model's ground state and spin waves (4 spins and 28 couplings per cell, supercells of some thousands of spins): 16 s on 16 vCPUs (Intel Xeon).", "Together these used 50 vCPU-minutes."]}}